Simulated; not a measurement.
{"kind": "a ferroelectric domain wall in a random alloy", "material": "Al₀.₉₁₇Sc₀.₀₄₂B₀.₀₄₂N", "phase": "wurtzite (P6₃mc), whose non-polar parent has flat hexagonal layers. That phase is assumed, and needn't be the stable one, nor switch in practice", "condition": "on its own relaxed lattice", "wall": "180° wall on (11-20), the armchair inversion boundary", "method": "Plane-wave PAW DFT at 0 K, with no applied field and no zero-point energy, in the DFT code, whose builds are named with the runs below. The main method is r²SCAN+rVV10, on whose forces the structures were relaxed. The periodic cell has 240 sites and two walls, and is 23 Å long. It holds one random arrangement (number 1), with the guests spread evenly over the planes, and its lattice is the single domain's, relaxed in the host's shape. The wall's energy is the mean of four walls, from two cells in which the domains have changed places, so that the alloy's local preference for either domain cancels. One wall was then put at four places, 1.6 Å apart, which climbing elastic bands join, with the wall held flat, so that all the rows of atoms in one plane reverse together. A wall that moves row by row meets lower barriers. The learned potential PET-MAD proposed starts and steps. It relaxed 6 shaken copies of each single domain, 11 of each place of the wall and several starting paths for each band, and DFT tried the lowest. A copy of a single domain in which a row had reversed wasn't counted, though in a rich alloy one can be lower. The values in r²SCAN, PBEsol, LDA and HSE06 are single points on the main method's structures, stretched as each one's lattice of the pure host is, which tend to agree better than separate relaxations would. In a rich alloy the pure host's stretch leaves the other methods under stress. The DFT code's energies are on a shifted 2×2×1 k-mesh, at a cutoff of 540 eV (510 in HSE06). Its search for lower electronic states was on for each of those points, which were closed shells, without spin.", "numerical_checks": "One arrangement in a small cell is only a sample. Along one series of AlScN the wall's energy strayed from a smooth trend by up to about 20%. Barriers hold only for the cell that is named, since in AlN eight lone defects' effects on one changed by 100% of their mean size, on average, in a cell of twice the area.", "series": ["The 180° wall on (11-20), the armchair inversion boundary, in AlN alloyed with Sc and B in the ratio 1:1, in arrangement 1, changing the share of its Al that is replaced", "The 180° wall on (11-20), the armchair inversion boundary, in AlN with about 8% of its Al replaced, in arrangement 1, changing the guests"], "lab_check": "No measured barrier or binding energy was found, nor any directly measured wall energy, so those are unchecked. The main method met five of six marks on walls' structure and gap, which were set beforehand. At GaN's (10-10) wall one domain's Ga layers lie 7.5 pm along c from the other's N layers, against a measured 8 ± 1 (7% less), and the wall expands by 4.7 pm, against 0 ± 4, which is the miss (1.7% of the planes' spacing; Labat et al., doi:10.1021/acsnano.5b03857). That plane is lower than (11-20), as is seen. The gap there is unchanged within 0.4%, where luminescence suggests a fall of 0.55% (arXiv:1607.04036). That met its mark only barely, so small changes of a gap shouldn't be trusted. In GaN with 31% Sc, the steps between facing columns are 2% larger for the metals, and 15% smaller for N, than those imaged in a film that its authors modelled at that share (arXiv:2312.08645).", "wall_energy_mJ_per_m2": {"r²SCAN+rVV10": 283, "r²SCAN": 270, "PBEsol": 277, "LDA": 292, "HSE06": 273}, "mean_barrier_of_the_three_steps_in_both_directions_mJ_per_m2": {"r²SCAN+rVV10": 276, "r²SCAN": 276, "PBEsol": 252, "LDA": 266, "HSE06": 272}, "agreement": "The methods agree on the sign of the wall's energy, and span 8% of the largest value. The methods agree on the sign of the mean barrier to one step of the wall, and span 9% of the largest value.", "frame": "The wall lies in the xy plane, with the domain A above it and B below, and a step moves it upwards, so that B grows. From the non-polar parent, A's cations are shifted against its anions towards +x, and B's towards −x, and at a 90° wall both towards +z as well. A row is a line of atoms along x.", "steps": [{"band": 1, "cations_in_the_rows_that_reverse": {"Al": 8}, "barrier_upwards_and_downwards_eV": {"r²SCAN+rVV10": [1.842, 2.015], "r²SCAN": [1.855, 2.01], "PBEsol": [1.67, 1.852], "LDA": [1.727, 1.925], "HSE06": [1.818, 1.985]}}, {"band": 2, "cations_in_the_rows_that_reverse": {"Al": 7, "Sc": 1}, "barrier_upwards_and_downwards_eV": {"r²SCAN+rVV10": [1.661, 1.589], "r²SCAN": [1.672, 1.608], "PBEsol": [1.51, 1.46], "LDA": [1.565, 1.508], "HSE06": [1.64, 1.578]}}, {"band": 3, "cations_in_the_rows_that_reverse": {"Al": 7, "B": 1}, "barrier_upwards_and_downwards_eV": {"r²SCAN+rVV10": [1.928, 1.957], "r²SCAN": [1.925, 1.957], "PBEsol": [1.788, 1.799], "LDA": [1.87, 1.874], "HSE06": [1.888, 1.923]}}], "in_r²SCAN+rVV10": {"lattice_Å": {"a": 3.102, "c": 4.947}, "shift_between_the_domains_as_a_share_of_the_pure_host's": 0.986, "wall's_area_in_the_cell_Å2": 106.3, "pure_host's_wall_energy_mJ_per_m2": 299, "bonds_and_charges": {"about": "An ion's neighbours are the counter-ions within 1.27 times the mean of its three shortest bonds.", "in_a_single_domain": {"Al": {"ions_by_number_of_neighbours": {"4": 110}, "shortest_mean_longest_bond_Å": [1.845, 1.89, 1.959], "least_and_most_Bader_charge": [2.49, 2.5]}, "N": {"least_and_most_Bader_charge": [-2.51, -2.27]}, "Sc": {"ions_by_number_of_neighbours": {"4": 5}, "shortest_mean_longest_bond_Å": [2.016, 2.049, 2.09], "least_and_most_Bader_charge": [1.88, 1.88]}, "B": {"ions_by_number_of_neighbours": {"4": 5}, "shortest_mean_longest_bond_Å": [1.587, 1.665, 1.759], "least_and_most_Bader_charge": [2.19, 2.2]}}, "within_2.9_Å_of_the_walls": {"Al": {"ions_by_number_of_neighbours": {"4": 59}, "shortest_mean_longest_bond_Å": [1.824, 1.883, 1.999], "least_and_most_Bader_charge": [2.49, 2.51]}, "N": {"least_and_most_Bader_charge": [-2.51, -2.28]}, "Sc": {"ions_by_number_of_neighbours": {"4": 2}, "shortest_mean_longest_bond_Å": [1.994, 2.054, 2.162], "least_and_most_Bader_charge": [1.88, 1.89]}, "B": {"ions_by_number_of_neighbours": {"4": 3}, "shortest_mean_longest_bond_Å": [1.575, 1.659, 1.773], "least_and_most_Bader_charge": [2.19, 2.21]}}}}, "gap_on_the_k-mesh,_which_misses_Γ,_in_a_single_domain_and_with_the_walls_eV": {"r²SCAN+rVV10": [5.07, 4.92], "HSE06": [6.03, 5.86]}, "structure_in_r²SCAN+rVV10": {"about": "The atoms within 2.9 Å of the plane where the domains were joined, in Å.", "cell": [[9.894, 0.0, 0.0], [0.0, 10.745, 0.0], [-0.034, 2.667, 23.332]], "atoms": ["Al -0.236 4.377 -2.359", "Al 2.237 6.143 -2.348", "N 0.344 6.155 -2.389", "N 3.006 4.387 -2.329", "Al -0.268 9.770 -2.309", "Al 2.216 0.804 -2.320", "N 0.330 0.810 -2.350", "N 2.787 9.759 -2.340", "B 4.656 4.376 -2.291", "Al 7.141 6.114 -2.353", "N 5.245 5.883 -2.221", "N 7.801 4.401 -2.388", "Al 4.670 9.782 -2.326", "Al 7.157 0.816 -2.400", "N 5.275 0.811 -2.315", "N 7.741 9.771 -2.326", "Al -0.265 1.746 -0.836", "Al 2.311 3.471 -0.816", "N 0.390 3.487 -0.845", "N 2.840 1.687 -0.784", "Al -0.237 7.076 -0.848", "Al 2.237 8.832 -0.807", "N 0.323 8.846 -0.796", "N 2.767 7.052 -0.806", "Al 4.732 1.766 -0.810", "Al 7.116 3.540 -0.914", "N 5.186 3.573 -0.972", "N 7.735 1.825 -0.978", "Al 4.677 6.986 -0.794", "Al 7.130 8.789 -0.839", "N 5.207 8.793 -0.821", "N 7.738 7.046 -0.868", "Al 0.407 9.806 0.817", "Al 2.958 0.803 0.861", "N -0.190 0.814 0.792", "N 2.360 9.785 0.821", "Al 0.420 4.375 0.811", "Al 2.859 6.135 0.836", "N -0.154 6.145 0.797", "N 2.339 4.362 0.845", "Al 5.315 9.738 0.853", "Sc 7.543 0.846 0.797", "N 4.953 0.898 0.941", "N 7.204 9.626 0.802", "Al 5.311 4.339 0.791", "Al 7.817 6.131 0.769", "N 4.755 6.106 0.855", "N 7.224 4.356 0.787", "Al 0.431 7.070 2.325", "Al 2.873 8.864 2.367", "N -0.161 8.861 2.347", "N 2.312 7.076 2.346", "Al 0.393 1.691 2.321", "Al 2.924 3.426 2.348", "N -0.219 3.473 2.339", "N 2.269 1.686 2.343", "Al 5.343 7.068 2.325", "Al 7.839 8.850 2.336", "N 4.750 8.852 2.402", "N 7.207 7.105 2.219", "B 5.410 1.735 2.436", "Al 7.767 3.471 2.360", "N 4.820 3.275 2.330", "N 6.982 1.770 2.529"]}, "run_times": ["r²SCAN+rVV10 relaxation of the unit cell, with starts or steps proposed by the learned potential PET-MAD, and its Berry phases (4 atoms): 26 s on 8 vCPUs (AMD EPYC).", "r²SCAN+rVV10 relaxations and elastic bands of a clean wall in the DFT code, with starts or steps proposed by the learned potential PET-MAD (60 atoms): 322 s on 8 vCPUs (AMD EPYC).", "r²SCAN+rVV10 single points, with a search for lower electronic states (60 atoms): 61 s on 8 vCPUs (AMD EPYC).", "r²SCAN+rVV10 relaxations of the alloy's two single domains, in the DFT code, with starts or steps proposed by the learned potential PET-MAD (240 atoms): 518 s on 16 vCPUs (AMD EPYC 9755).", "r²SCAN+rVV10 relaxations of the alloy with the wall at one place, in the DFT code, with starts or steps proposed by the learned potential PET-MAD, 5 runs (240 atoms): 163 to 371 s each on 16 vCPUs (AMD EPYC, Intel Xeon).", "r²SCAN+rVV10 elastic bands of one step of the wall, in the DFT code, with starts or steps proposed by the learned potential PET-MAD, 3 runs (240 atoms): 1,119 to 2,821 s each on 16 vCPUs (AMD EPYC, Intel Xeon).", "r²SCAN+rVV10 single points, with a search for lower electronic states (240 atoms): 2,454 s on 16 vCPUs (Intel Xeon).", "r²SCAN relaxation of the unit cell, with starts or steps proposed by the learned potential PET-MAD, and its Berry phases (4 atoms): 22 s on 8 vCPUs (AMD EPYC).", "r²SCAN single points, with a search for lower electronic states (240 atoms): 3,247 s on 16 vCPUs (Intel Xeon).", "PBEsol relaxation of the unit cell, with starts or steps proposed by the learned potential PET-MAD, and its Berry phases (4 atoms): 20 s on 8 vCPUs (AMD EPYC).", "PBEsol single points, with a search for lower electronic states (240 atoms): 457 s on 16 vCPUs (AMD EPYC 9755).", "LDA relaxation of the unit cell, with starts or steps proposed by the learned potential PET-MAD, and its Berry phases (4 atoms): 17 s on 8 vCPUs (AMD EPYC).", "LDA single points, with a search for lower electronic states (240 atoms): 519 s on 16 vCPUs (AMD EPYC 9755).", "HSE06 relaxation of the unit cell, with starts or steps proposed by the learned potential PET-MAD (4 atoms): 19 s on 8 vCPUs (AMD EPYC).", "HSE06 single points, with a search for lower electronic states (240 atoms): 6,263 s on 16 vCPUs (Intel Xeon)."]}